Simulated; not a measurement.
{"formula": "WCuAl2", "space_group": "Cmmm", "property": "electric field gradients and quadrupole couplings", "method": {"name": "r²SCAN", "program": "dft", "known_error": "In our tests on 74 crystals, 83 quadrupole couplings of various elements lay typically 10% from the measured ones, and within 25% four times in five, though small ones can be far off."}, "notes": ["The gradients are for atoms at rest. Vzz is the tensor's principal value of largest size. A coupling is the size of eQVzz/h, for the isotope's tabulated quadrupole moment Q (Stone, IAEA, INDC(NDS)-0833, 2021).", "Spin–orbit coupling is left out, which can move the gradients at and beside W. In our tests it moved some heavy elements' by next to nothing, and Bi's in Bi₂Se₃ by over half.", "We haven't compared a gradient at W with measurement, so the known error doesn't cover it."], "caution": "Some of these results are doubtful; see the notes after them.", "values": {"sites": {"W": {"Vzz_1e21_V_per_m2": -30.4, "asymmetry": 0.01}, "Cu": {"Vzz_1e21_V_per_m2": -5.2, "asymmetry": 0.04, "Vzz_axis": "along a (towards a neighbouring W)", "isotope": "63Cu", "quadrupole_coupling_size_MHz": 27.6, "highest_NQR_line_MHz": 13.8}, "Al": {"Vzz_1e21_V_per_m2": -3.98, "asymmetry": 0.79, "isotope": "27Al", "quadrupole_coupling_size_MHz": 14.1, "highest_NQR_line_MHz": 3.86}}}, "structure": {"cell": {"a": 5.586, "b": 7.464, "c": 2.756}, "sites": [["W", "2a", 0, 0, 0], ["Cu", "2b", 0.5, 0, 0], ["Al", "4f", 0.25, 0.25, 0.5]], "relaxed_in": "r²SCAN", "starting_structure": "a calculated one from the Alexandria database"}, "ground_state": {"method": "r²SCAN", "program": "dft", "energy_above_hull_meV_per_atom": 111, "magnetic_order": "none"}, "notes_on_the_results": {"notes": ["By Löwdin's projections, Cu's d orbitals hold 9.71 electrons, and dxy + dx²−y² − (dxz + dyz)/2 − dz² is +0.03, with z along the axis of Vzz. These counts move charge from anions to cations, so they compare only between sites with like neighbours, and to about 0.03 electron. A positive imbalance makes Vzz more positive, but uneven p orbitals, which aren't counted, often outweigh it.", "At W and Al, a coarser mesh of k-points may change the gradient by up to a quarter, or by 0.04 × 10²¹ V/m² where it is small."]}, "run_times": {"this_property": ["r²SCAN single point with electric field gradients, 2 runs (4 atoms): 16 s (6,750 k-points) and 43 s (17,640 k-points) on 16 vCPUs (Intel Xeon).", "r²SCAN single point (4 atoms, 3,456 k-points): 40 s on 4 vCPUs (Intel Xeon).", "Together these used 18 vCPU-minutes."]}}